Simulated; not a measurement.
{"formula": "Ag2SnTe2S", "space_group": "Cmc2_1", "property": "point defect", "of": {"defect": "F on S's site"}, "method": {"name": "r²SCAN+rVV10 supercell at one k-point, searched from several starting structures in PBEsol, corrected for its size, and set against HSE06's band edges", "program": "VASP 6.6.1, with our DFT code for the band edges and the permittivity, and pydefect 0.10.1 for the correction"}, "notes": ["Charges from +1 to −1 were calculated, in a supercell of 48 atoms whose images lie 10.3 Å apart. There, at one mean-value k-point, away from Γ, VASP relaxed eleven defect structures with PBEsol, and then, with r²SCAN+rVV10, the best at each charge that the defect held. A relaxation stops, often at its first step in the second functional, once it is predicted to gain under 4 meV more in the first or 8 meV in the second, and that gain is counted. One that runs out of steps may have up to 50 meV left. The size correction (after Kumagai and Oba) uses a static permittivity of 12.3 to 13.9 by axis, from our DFT code's perturbation theory with r²SCAN. That functional gives this crystal a direct gap of only 0.28 eV, so the permittivity is a rough one, from a coarse k-mesh that avoids the points of high symmetry.", "Only the nearest neighbours are listed, so longer bonds may be left out.", "The remaining notes are on the crystal's structure and ground state.", "r²SCAN+rVV10 puts Cu's and Ag's filled d levels too high, so such a compound's gap is typically 0.6 to 1.1 eV too narrow, and can close."], "caution": "Some of these results are doubtful; see the notes after them.", "structure": {"cell": {"a": 13.343, "b": 7.507, "c": 7.085}, "sites": [["Ag", "8b", 0.1448, 0.1743, 0], ["Sn", "4a", 0, 0.3425, 0.4975], ["Te", "8b", 0.1694, 0.1762, 0.6142], ["S", "4a", 0, 0.3503, 0.1368]], "relaxed_in": "r²SCAN+rVV10", "starting_structure": "a calculated one from the Alexandria database"}, "values": {"host_band_gap_eV": 0.59, "stable_charges": null, "transition_levels": [{"charges": "0/-1", "above_valence_band_eV": null, "below_conduction_band_eV": null}], "formation_energy_with_fermi_level_at_valence_band_top_eV": {"0": null, "-1": 1.07}, "formation_energy_with_fermi_level_in_mid_gap_eV": null, "growth_for_these_energies": {"favours_the_defect": "most", "chemical_potentials_from_elements_at_0_K_eV": {"F": -3.33, "S": -0.43}, "in_equilibrium_with": ["the phases into which the crystal would decompose, in its place", "elemental Te", "solid Ag₂Te from the Materials Project", "solid SnS₂ from the Materials Project", "solid AgSnTe₂ (structure by analogy)", "solid Sn₃F₈ from the Materials Project"]}}, "ground_state": {"method": "r²SCAN+rVV10", "program": "our DFT code", "energy_above_hull_meV_per_atom": 72, "magnetic_order": "none"}, "notes_on_the_results": {"notes": ["Aligned by the mean electrostatic potential, HSE06's valence-band top lies 0.30 eV below r²SCAN+rVV10's, and its conduction-band bottom 0.14 eV above r²SCAN+rVV10's, whose gap is 0.16 eV with the supercell's settings. These values leave out spin–orbit coupling, which narrows the ground state's gap by 0.04 eV. Unless it is said below, a deep level stays put while those edges move, so its depth changes by that edge's shift.", "It isn't known whether the defect can turn positive.", "At a charge of −1, it has 2 Sn at 2.01 to 2.41 Å, where S had 2 Sn at 2.51 to 2.56 Å and 2 Ag at 2.53 Å (of which 2 Ag are now 3.19 to 3.22 Å away), and lies 1.3 Å off the site, and one Sn atom has moved 0.9 Å towards the defect's site.", "At a charge of +1 it or the atoms near it can rearrange, but the best such structure that was found seems to miss being stable by 0.55 eV (which isn't settled) where it comes nearest: it has 2 Sn at 2.02 to 2.55 Å and 1 Ag at 2.69 Å, where S had 2 Sn at 2.51 to 2.56 Å and 2 Ag at 2.53 Å (of which 1 Ag is now 3.84 Å away), and lies 0.9 Å off the site, and one Sn atom has moved 0.7 Å towards the defect's site.", "These energies put the crystal 72 meV per atom above its competing phases of other formulas, so it is taken as level with them, which narrows the chemical potentials' range or fixes them.", "This method gives each carrier all of its band edge's move from r²SCAN to HSE06, or none of it, though a carrier may really take a part. Carriers in a wide orbital are given all of it, which raises the calculated state by 0.6 eV at a charge of +1, and may be too much. So the energy at a charge of +1 turns on that, and isn't settled.", "The charge +1 would be stable if its energy weren't taken to move with the valence-band top from r²SCAN to HSE06. In our runs HSE06 gave about two thirds of such defects a positive charge, so any level near that band may be wrong, and +1 may be stable. The hole at a charge of 0 may then be deep, so that charge's energy and levels aren't settled. That charge may be the lowest in mid-gap, so the energy there isn't settled.", "These numbers aren't settled, and are only for information. The charges that came out stable are 0 and −1. With the Fermi level at the valence-band top, the formation energy came out at 1.56 eV at a charge of +1 and 1.00 eV at 0. Counted from the valence-band top, the runs put the level (0/−1) at 0.07 eV. In mid-gap the formation energy came out at 0.77 eV.", "F₂ is taken as no richer than at 1000 K and 1 bar, and all else is at 0 K. No growth is in equilibrium with so unstable a crystal. Its own atoms' chemical potentials are on average 0.07 eV higher than those that are used, and one element's may be many times that, which would shift the formation energies, but not the levels."], "on_the_method": {"known_error": "Twenty donors' levels were 0.15 eV from measured ones on average, but the seven deeper than 0.1 eV were 0.4 off and the worst 1.4; formation energies were 0.5 eV off for Schottky and Frenkel pairs, nearly all in halides, and a like calculation of neutral oxygen vacancies was 0.8 eV off."}}, "run_times": {"this_property": ["Our DFT code, r²SCAN single point, 2 runs (12 atoms): 15 s (36 k-points) and 29 s (120 k-points) on 4 vCPUs (AMD EPYC).", "Our DFT code, r²SCAN single point with band energies (12 atoms, 72 k-points, bands at 85 k-points): 23 s on 16 vCPUs (AMD EPYC).", "Our DFT code, r²SCAN single point with band energies, 2 runs (12 atoms, 72 k-points): 23 s (bands at 4 k-points) and 27 s (bands at 12 k-points) on 4 vCPUs (AMD EPYC).", "Our DFT code, HSE06 single point with band energies, 2 runs (12 atoms, 48 k-points): 3.9 min (bands at 3 k-points) and 4.5 min (bands at 4 k-points) on 16 vCPUs (AMD EPYC).", "Our DFT code, HSE06 single point (12 atoms, 48 k-points): 3.8 min on 16 vCPUs (AMD EPYC).", "Our DFT code, r²SCAN single point with band energies (12 atoms, 64 k-points, bands at 4 k-points): 20 s on 4 vCPUs (AMD EPYC).", "Our DFT code, r²SCAN DFPT permittivity and Born charges with their ground state (12 atoms, 3×3×3 k-mesh): 4.3 min on 16 vCPUs (AMD EPYC).", "Our DFT code, r²SCAN DFPT Γ-point phonons with their ground state (12 atoms, 3×3×3 k-mesh): 34 min on 16 vCPUs (AMD EPYC).", "pydefect, finite-size charge corrections, 10 runs: 2 to 4 s each on 4 vCPUs (AMD EPYC), summing to 30 s.", "Its runs, timed or not, include those on the perfect crystal, and any on an element, but not those behind its hull of competing phases."]}}